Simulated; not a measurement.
{"formula": "Ag2HgGeS4", "space_group": "I-42m", "property": "point defect", "of": {"defect": "Er on Hg's site"}, "method": {"name": "r²SCAN supercell at one k-point, searched from several starting structures in PBEsol, corrected for its size, and set against HSE06's band edges, with the 4f electrons of Er held in the core, as many as Er³⁺ has", "program": "VASP 6.6.1, with our DFT code for the band edges and the permittivity, and pydefect 0.10.1 for the correction", "known_error": "This sort of defect wasn't checked systematically, but donors' levels deeper than 0.1 eV were 0.4 eV from measured ones on average, and anion vacancies' 0.6 eV; any level at which the 4f shell of Er gains or loses an electron is missing, and so is any charge that needs one; formation energies were 0.5 eV off for Schottky and Frenkel pairs, nearly all in halides, and a like calculation of neutral oxygen vacancies was 0.8 eV off."}, "notes": ["The 4f electrons of Er are held in the core, so any band edge, level or trapping that they would bring is left out.", "Only the nearest neighbours are listed, so longer bonds may be left out.", "The remaining notes are on the crystal's structure and ground state.", "r²SCAN puts Cu's and Ag's filled d levels too high, so such a compound's gap is typically 0.6 to 1.1 eV too narrow, and can close."], "caution": "Some of these results are doubtful; see the notes after them.", "values": {"host_band_gap_eV": 1.23, "stable_charges": [1, 0], "transition_levels": [{"charges": "+1/0", "above_valence_band_eV": 1.22, "below_conduction_band_eV": 0.01, "kind": "shallow donor"}], "formation_energy_with_fermi_level_at_valence_band_top_eV": {"+1": 0.16, "0": 1.37}, "formation_energy_with_fermi_level_in_mid_gap_eV": 0.77, "growth_for_these_energies": {"favours_the_defect": "most", "chemical_potentials_from_elements_at_0_K_eV": {"Er": -5.3, "Hg": 0.0}, "in_equilibrium_with": ["elemental Hg", "solid HgS from the Materials Project", "solid Er₂S₃ (structure by analogy)"]}}, "structure": {"cell": {"a": 5.627, "c": 11.701}, "sites": [["Ag", "4d", 0, 0.5, 0.25], ["Hg", "2a", 0, 0, 0], ["Ge", "2b", 0, 0, 0.5], ["S", "8i", 0.2232, 0.2232, 0.3837]], "relaxed_in": "r²SCAN", "starting_structure": "a calculated one from the Alexandria database"}, "ground_state": {"method": "r²SCAN", "program": "our DFT code", "energy_above_hull_meV_per_atom": 11, "magnetic_order": "none"}, "notes_on_the_results": {"notes": ["Charges from +1 to −1 were calculated, in a supercell of 48 atoms whose images lie 10.6 Å apart. There, at one mean-value k-point, away from Γ, VASP relaxed eleven defect structures with PBEsol, and then, with r²SCAN, the best at each charge that the defect held. A relaxation stops, often at its first step in the second functional, once it is predicted to gain under 4 meV more in the first or 8 meV in the second, and that gain is counted. One that runs out of steps may have up to 50 meV left. The size correction (after Kumagai and Oba) uses a static permittivity of 10.2 to 15.4 by axis, from our DFT code's perturbation theory with r²SCAN. That functional gives this crystal a direct gap of only 0.55 eV, so the permittivity is a rough one, from a coarse k-mesh that avoids the points of high symmetry.", "Aligned by the mean electrostatic potential, HSE06's valence-band top lies 0.46 eV below r²SCAN's, and its conduction-band bottom 0.23 eV above r²SCAN's, whose gap is 0.54 eV with the supercell's settings. These values leave out spin–orbit coupling, which narrows the ground state's gap by 0.03 eV. Unless it is said below, a deep level stays put while those edges move, so its depth changes by that edge's shift.", "The level (+1/0) is shallow: no deeper state of its electron was found by a search that began in PBEsol, and a hydrogen-like model with a calculated band mass of 0.14 free-electron masses binds it by roughly 0.011 eV.", "At a charge of +1, it has 4 S at 2.62 Å, where Hg had 4 S at 2.59 Å.", "These energies put the crystal 2 meV per atom above its competing phases of other formulas, which is within the functional's error, so it is taken as level with them, which narrows the chemical potentials' range or fixes them.", "With the Fermi level at the valence-band top, the formation energy is 3.58 eV at a charge of −1. By these runs that charge is never stable, and in a larger cell the defect may not keep it.", "The remaining notes are on the crystal's structure and ground state.", "The crystal lies 11 meV per atom above another structure of this formula, one from the Materials Project in space group Pc."]}, "run_times": {"this_property": ["Our DFT code, HSE06 single point with band energies (8 atoms, 75 k-points, bands at 3 k-points): 53 s on 16 vCPUs (AMD EPYC).", "Our DFT code, r²SCAN single point with band energies (8 atoms, 5×5×5 k-mesh, bands at 4 k-points): 11 s on 4 vCPUs (AMD EPYC).", "Our DFT code, r²SCAN DFPT permittivity and Born charges with their ground state (8 atoms, 75 k-points): 4.5 min on 4 vCPUs (AMD EPYC).", "Our DFT code, r²SCAN DFPT Γ-point phonons with their ground state (8 atoms, 75 k-points): 8.2 min on 16 vCPUs (AMD EPYC).", "pydefect, finite-size charge corrections, 13 runs: 2 to 3 s each on 4 vCPUs (AMD EPYC), summing to 32 s.", "Its runs, timed or not, include those on the perfect crystal, and any on an element, but not those behind its hull of competing phases."]}}